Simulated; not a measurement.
{"formula": "Sr7Sn(BO3)6", "space_group": "R-3", "property": "lattice thermal conductivity", "of": {"temperature_K": 300}, "method": {"name": "the phonons' Boltzmann equation with three-phonon, four-phonon and isotope scattering, and wave-like tunnelling between branches, on forces from r²SCAN", "program": "The DFT code, phono3py 4.13 and FourPhonon 1.3, with our own scripts for the force constants", "known_error": "In our test of r²SCAN near 300 K on 7 crystals with such strongly damped phonons, it was typically a factor of 1.4 from the measured value, and mostly too low."}, "notes": ["The crystal is taken as perfectly ordered, and any mixing of its elements on one kind of site, as in a solid solution, would usually lower the conductivity, and greatly if their masses differ widely.", "The conductivity is a mean over directions, for the perfect lattice as it is at 0 K, whether or not that survives to this temperature.", "The force constants were fitted to the forces in 48 randomly displaced supercells, with Born charges found by perturbation theory with r²SCAN.", "The strongest bonds set the cubic forces' share, which says little of a loosely held atom.", "The carriers' medians are weighted by the heat that each mode carries, and that of the free path needn't be the product of the other two. These medians follow whichever modes still carry the heat, so more scattering can raise them.", "Branches are counted from the lowest at each wavevector.", "The phonons' mesh has 135 wavevectors, and a listed mode's share of the heat is that of all its equivalent wavevectors together. The modes nearest Γ also stand for the longer waves that the mesh misses, so their shares, and those of the lowest frequencies, depend on the mesh. The four-phonon rates are sampled at random, so the lifetime and share of a mode that is scattered mostly that way can be far off.", "Tunnelling between branches is in the conductivity, and is left out of the shares of the heat and of the medians.", "The grains' walls are taken to scatter every phonon. The values by axis within one grain have the bulk crystal's tunnelling.", "An element's sites are numbered in the order in which the structure lists them.", "Wavevectors q are in the reciprocal axes of the conventional cell. After ≡ comes the shortest equivalent one.", "The values leave out spin–orbit coupling.", "The remaining notes are on the crystal's structure and ground state.", "The gap in r²SCAN is typically 20 to 30% too narrow, by our tests."], "caution": "Some of these results are doubtful; see the notes after them.", "values": {"conductivity_W_per_m_K": 1.2, "conductivity_by_axis_W_per_m_K": {"a": 1.1, "b": 1.1, "c": 1.3}, "isotopically_pure_conductivity_W_per_m_K": 1.2, "conductivity_in_100_nm_grains_W_per_m_K": 1.1, "conductivity_by_axis_within_one_100_nm_grain_W_per_m_K": {"a": 1.0, "b": 1.0, "c": 1.2}, "frequency_below_which_heat_is_carried_in_100_nm_grains_cm-1": {"50%": 47, "90%": 189}, "percent_of_heat_by_the_lowest_three_branches_in_100_nm_grains": 68, "lattice_thermal_diffusivity_mm2_per_s": 0.55, "isochoric_heat_capacity_MJ_per_m3_K": 2.19, "heat_carriers": {"median_free_path_nm": 9.9, "median_speed_km_per_s": 2.6, "median_lifetime_ps": 4.0, "percent_of_heat_capacity_that_carries_half_the_heat": 0.47}, "frequency_below_which_heat_is_carried_cm-1": {"50%": 43, "90%": 174}, "percent_of_heat_by_frequency_cm-1": {"0 to 50": 61, "50 to 100": 18, "100 to 150": 8, "150 to 200": 5, "200 to 250": 2, "250 to 300": 2, "over 300": 4}, "percent_of_heat_by_branch": {"1": 32, "2": 30, "3": 10, "4": 1, "5": 2, "6": 1, "7 to 96": 24}, "modes_that_carry_the_most_heat": [{"branch": 1, "at": "q = (1/3, 0, 0)", "equivalent_wavevectors": 6, "frequency_cm-1": 28, "speed_km_per_s": 2.7, "lifetime_ps": 11, "percent_of_heat": 9.5}, {"branch": 2, "at": "q = (1/3, 0, 0)", "equivalent_wavevectors": 6, "frequency_cm-1": 33, "speed_km_per_s": 3.1, "lifetime_ps": 6.9, "percent_of_heat": 7.7}, {"branch": 2, "at": "q = (0, 1/3, 1/5)", "equivalent_wavevectors": 6, "frequency_cm-1": 36, "speed_km_per_s": 2.7, "lifetime_ps": 11, "percent_of_heat": 7.1}, {"branch": 1, "at": "q = (0, 1/3, 1/5)", "equivalent_wavevectors": 6, "frequency_cm-1": 35, "speed_km_per_s": 2.6, "lifetime_ps": 9.8, "percent_of_heat": 6.4}, {"branch": 3, "at": "q = (1/3, 0, 0)", "equivalent_wavevectors": 6, "frequency_cm-1": 49, "speed_km_per_s": 4.3, "lifetime_ps": 2.3, "percent_of_heat": 4.9}, {"branch": 1, "at": "q = (1/3, 0, 1/5)", "equivalent_wavevectors": 6, "frequency_cm-1": 36, "speed_km_per_s": 2.7, "lifetime_ps": 6.8, "percent_of_heat": 4.7}, {"branch": 2, "at": "q = (1/3, 0, 1/5)", "equivalent_wavevectors": 6, "frequency_cm-1": 38, "speed_km_per_s": 2.9, "lifetime_ps": 5.2, "percent_of_heat": 4.2}, {"branch": 1, "at": "q = (0, 0, 1/5)", "equivalent_wavevectors": 2, "frequency_cm-1": 23, "speed_km_per_s": 3.1, "lifetime_ps": 14, "percent_of_heat": 3.6}], "heat_capacity_weighted_anharmonic_linewidth_percent_of_frequency": 4.4, "cubic_forces_at_classical_thermal_displacements_percent_of_harmonic": 14, "four_phonon_percent_of_heat_carrying_phonons_scattering": 19, "tunnelling_percent_of_conductivity": 37}, "structure": {"cell": {"a": 12.474, "c": 9.245}, "sites": [["Sr", "3a", 0, 0, 0], ["Sr", "18f", 0.0349, 0.4643, 0.3068], ["Sn", "3b", 0, 0, 0.5], ["B", "18f", 0.0561, 0.1953, 0.2453], ["O", "18f", 0.0047, 0.2609, 0.191], ["O", "18f", 0.0294, 0.1559, 0.3903], ["O", "18f", 0.0363, 0.8644, 0.1684]], "relaxed_in": "r²SCAN", "starting_structure": "a calculated one from the Materials Cloud three-dimensional crystals database, as copied in the data set Massive Atomic Diversity"}, "ground_state": {"method": "r²SCAN", "program": "dft", "energy_above_hull_meV_per_atom": 0, "magnetic_order": "none"}, "notes_on_the_results": {"notes": ["The conductivity would be 18% higher without four-phonon scattering, and unchanged in the relaxation-time approximation.", "Our own correction for the longest sound waves, which phono3py's mesh samples poorly, gives 13% of the conductivity.", "Tunnelling isn't calculated again for the mean values without four-phonon scattering, with one isotope of each element and in grains, but is held at 0.44 W/(m K).", "By the fitted force constants, the lowest optical mode at Γ is 73 cm⁻¹, moving the atoms mostly perpendicular to c, with 79% of its kinetic energy on Sr (64% on Sr2 and 15% on Sr1) and 15% on O; and the lowest mode of the waves that double the cell, at q = (0, 0, 3/2) ≡ (0, 1, 1/2), is 55 cm⁻¹, moving the atoms mostly perpendicular to c, with 75% of its kinetic energy on Sr (60% on Sr2 and 15% on Sr1) and 22% on O (12% on O3).", "At 300 K its phonons are strongly damped. Heat then also shifts their frequencies, which is left out, and can change the value by a third or more.", "A separate calculation of its harmonic spectrum, by frozen waves, found no imaginary mode at its own wavevectors."]}, "run_times": {"this_property": ["Drawing of randomly displaced supercells: 3 s on 4 vCPUs (Intel Xeon).", "r²SCAN single point, 52 runs: from 10 s (96 atoms, 2 k-points) to 60 s (160 atoms, 2×2×2 k-mesh) on 16 vCPUs (AMD EPYC), summing to 17 min.", "r²SCAN DFPT permittivity and Born charges with their ground state (32 atoms, 3×3×3 k-mesh, further k-points of its own for the field's response): 55 s on 16 vCPUs (Intel Xeon).", "phono3py and FourPhonon, phonon Boltzmann transport with three-phonon scattering and randomly sampled four-phonon processes, after a fit of force constants to given forces (32 atoms, 135 three-phonon q-points): 5.3 min on 16 vCPUs (Intel Xeon).", "Together these used 6.3 vCPU-hours."]}}